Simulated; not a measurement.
{"formula": "RhPtCu", "space_group": "P3m1", "property": "band gap", "method": {"name": "HSE06, without phonons or spin–orbit coupling", "program": "dft", "known_error": "In our tests HSE06 closed several narrow gaps, of up to 0.3 eV, and an optical one of 0.75 eV. A zero can also be false where the real crystal has a lower symmetry."}, "notes": ["The remaining notes are on the crystal's structure and ground state.", "The magnetic orders were compared without spin–orbit coupling, which is strong on Rh, and can change which is lowest."], "caution": "Some of these results are doubtful; see the notes after them.", "values": {"band_gap_eV": 0.0}, "structure": {"cell": {"a": 2.701, "c": 13.037}, "sites": [["Rh", "1a", 0, 0, 0], ["Rh", "1b", "1/3", "2/3", 0.1645], ["Pt", "1c", "2/3", "1/3", 0.4914], ["Pt", "1c", "2/3", "1/3", 0.822], ["Cu", "1a", 0, 0, 0.326], ["Cu", "1a", 0, 0, 0.657]], "relaxed_in": "r²SCAN", "starting_structure": "a calculated one from the Alexandria database"}, "ground_state": {"method": "r²SCAN", "program": "dft", "energy_above_hull_meV_per_atom": 70, "band_gap_eV": 0.0, "band_gap_with_spin_orbit_eV": 0.0, "magnetic_order": "ferromagnetic", "kind_of_order_is_decided_in_this_method": false}, "notes_on_the_results": {"notes": ["Neither spin has a gap at the Fermi level in HSE06.", "HSE06's result is from a start with a U on the d or f orbitals (but none in the result), which ends 20 meV per atom below the usual start, with no atom moved.", "The moments change markedly in HSE06: one on Rh is 1.44 μB, against 0.38 μB in r²SCAN.", "In a metal a hybrid usually overstates the moments of d electrons, so the larger moment needn't be the right one.", "The remaining notes are on the crystal's structure and ground state.", "The magnetic order is undecided, since the lowest states are too close to rank with confidence. DFT often gives a metal weak moments that the real one lacks, so this one's may not be real."]}, "run_times": {"this_property": ["HSE06 single point with band energies, 2 runs (6 atoms, 200 k-points, bands at 5 k-points, spin-polarised): 43 to 97 s each on 16 vCPUs (AMD EPYC).", "HSE06 single point (6 atoms, 200 k-points, spin-polarised): 32 s on 16 vCPUs (AMD EPYC).", "Together these used 46 vCPU-minutes."]}}